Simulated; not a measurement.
{"formula": "CsCuIF", "space_group": "P3m1", "property": "effective masses", "method": {"name": "r²SCAN+rVV10 without spin–orbit coupling or phonons, as the bare bands' conductivity masses, averaged over each edge's carriers at 300 K", "program": "The DFT code and BoltzTraP2 26.3.1", "known_error": "In our tests against HSE06 with spin–orbit coupling, r²SCAN's mean masses were 8% off for the electrons of 12 semiconductors and 13% off for the holes of nine, which were mostly too light."}, "notes": ["A carrier's mass is the harmonic mean over directions.", "The distance to the next band is the least at one k-point, among the states within 0.1 eV of the edge.", "Spin–orbit coupling on its heavy atoms can change the masses markedly.", "Spin–orbit coupling splits a degenerate valence top, and can make the holes' density-of-states mass lighter.", "Values are capped at 50 mₑ. A heavier mass is only rough, and the interpolation's noise can make it far too light.", "The remaining notes are on the crystal's structure and ground state.", "r²SCAN binds monovalent Cu in halides too weakly against divalent Cu and the metal, by 0.3 to 0.5 eV for each Cu atom in our tests against measurement. So it makes the real CuCl, CuBr and CuI unstable, and halides with less Cu too stable.", "r²SCAN+rVV10 puts Cu's and Ag's filled d levels too high, so such a compound's gap is typically 1 to 2 eV too narrow, and can close."], "values": {"electron_mass_mₑ": 0.27, "electron_masses_by_direction_mₑ": {"in the ab plane": 0.2, "along c": 0.75}, "electron_density_of_states_mass_mₑ": 0.31, "effective_density_of_conduction_states_at_300_K_per_cm3": 4.2e+18, "conduction_bottom_at": "Γ", "distance_to_the_next_conduction_band_eV": 1.65, "hole_mass_mₑ": 1.2, "hole_masses_by_direction_mₑ": {"in the ab plane": 0.82, "along c": "over 50"}, "hole_density_of_states_mass_mₑ": 3.6, "effective_density_of_valence_states_at_300_K_per_cm3": 1.7e+20, "valence_top_at": "Γ", "distance_to_the_next_valence_band_eV": 0.0}, "structure": {"cell": {"a": 4.435, "c": 6.644}, "sites": [["Cs", "1a", 0, 0, 0], ["Cu", "1b", "1/3", "2/3", 0.455], ["I", "1c", "2/3", "1/3", 0.5473], ["F", "1b", "1/3", "2/3", 0.1548]], "relaxed_in": "r²SCAN+rVV10", "starting_structure": "a calculated one from the Alexandria database"}, "ground_state": {"method": "r²SCAN+rVV10", "program": "dft", "energy_above_hull_meV_per_atom": 103, "magnetic_order": "none"}, "notes_on_the_results": {"notes": ["Holes, whose edge lies at Γ: 0.82 mₑ in the ab plane and 87 along c, with a harmonic mean of 1.22. Their density-of-states mass, with all bands and valleys, is 3.60 mₑ. Two bands meet at the edge, to within 5 meV."]}, "run_times": {"this_property": ["r²SCAN+rVV10 single point with band energies, 6 runs (4 atoms, 100 k-points): from 9 s (bands at 44 k-points) to 21 s (bands at 320 k-points) on 4 vCPUs (Intel Xeon), summing to 81 s.", "BoltzTraP2, band interpolation and Boltzmann transport (4 atoms, 4 bands, 269 irreducible k-points): 22 s on 4 vCPUs (AMD EPYC).", "Together these used 6.9 vCPU-minutes."]}}